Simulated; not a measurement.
{"what": "The least recoil energy that knocks Hf(OH) off a surface, as in sputtering and in the ion step of plasma atomic layer etching", "surface": "hydroxylated monoclinic HfO₂(-111), with 2.3 terminal OH and 2.3 bridging OH per nm²", "kick": "It's given to the group Hf(OH), led by its Hf, along the outward normal. All its atoms get the same velocity, whereas a real collision usually hits one. Of a recoil of the Hf alone, only 91% would be the motion of the group as a whole, so its threshold could be quite different.", "series": "Other records change the material, its ending, the modifier, its coverage, the kicked atoms or the angle.", "method": "Born–Oppenheimer molecular dynamics in plane-wave PAW DFT, with r²SCAN in VASP, a cutoff of 400 eV and no dipole correction. It has Γ alone, Gaussian smearing of 0.08 eV, whose free energy it follows, and the PAW files H, Hf_pv and O.", "search": "The kicked atoms are given one common velocity, and the rest start still, at 0 K. Velocity Verlet moves them on VASP's forces, with no thermostat and a time step that keeps each move under about 0.1 Å. As bonds stretch, the electrons are solved again from spin-polarised starts, and a lower state is taken. A trial near the threshold then goes back to about where that state became the lower. The energy that it still gains is added to the outward motion of the kicked atoms and their ligands. A trial ends once the leading atom has turned back, or has come clear, with whatever it carries, by 2.5 Å more than the covalent radii's sum and at least 4 Å, or by 0.8 Å less once it's over the whole slab and pulled by under 0.2 eV/Å. One that does neither in 1.6 ps or 700 steps, or that nears the slab's next image, counts as not leaving. One that is clear counts as leaving if it has energy to spare. That is its kinetic energy along the normal, less the binding that remains and the numerical drift of the total energy, of which a hot molecule, or one with atoms that weren't kicked, is charged only its rise's share. The binding comes from the slab and the fragment calculated apart, each neutral and as it stands. Kicks are tried until one that takes it off and one that doesn't lie within 6%. That assumes that a stronger kick never does less, which can fail where the atom runs into others or can take them with it. Where that seemed likely, a weaker kick was tried too.", "limits": "This is one site and one direction, and counts only the first flight. What leaves is taken to be neutral, and the electrons stay in their lowest state that was found. Their total spin is free to change, which a real flight may be too quick for, and would then cost more. There are no vibrations, which would spread the threshold, and no spin–orbit coupling, which would lower it for a heavy open-shell atom. It isn't the ion energy at which sputtering begins, since an ion passes on only part of its energy, and that has to be turned outwards.", "check_against_measurements": "Three thresholds in r²SCAN were checked against electron-beam damage. A threshold's largest part is the energy to free an atom, which was checked by 24 elements' cohesive energies, without zero-point or spin–orbit terms. In r²SCAN those are a mean of 0.36 eV (6%) off, and the differences between elements 0.51 eV (25%), of which 94% have the right sign. The three thresholds meet the marks that were set beforehand, and those differences miss theirs, of 20%. Neither check has a surface of this sort, so it's unchecked.", "slab": "Hf₃₆H₁₂O₇₈, over 131 Å². The slab was cut from the bulk crystal, with 3 trilayers, of which the lowest is held. Water was split on it, at places that were sought with the learned potential PET-MAD and ranked in r²SCAN+rVV10. Its back has the same ending, which is held too. A terminal OH can lean over to bridge two Hf at almost no change of energy, so an adsorbate can move it. On the like face of ZrO₂ every OH is bridging. Its lattice is r²SCAN+rVV10's, from our DFT code. Its free atoms were relaxed in r²SCAN in VASP, to a largest force of 0.04 eV/Å.", "threshold_in_r²SCAN": {"eV": 24.8, "between_eV": [23.95, 25.27], "found": "where the spare energy vanishes, by interpolation", "the_Hf_leaves_just_above_it_as": "HfO₂(OH)"}, "doubts": ["Some of these results are doubtful; see the notes after them."], "the_kicked_atoms": {"about": "In r²SCAN, before the kick. Bonds are judged by distance, up to 1.25 times the covalent radii's sum, but none is counted between a compound's cations, and only one for an H on a non-metal. Bader's charges scatter by about 0.1 e between like atoms.", "kicked_mass_Da": 195.5, "depth_of_the_Hf_under_the_highest_atom_Å": 2.49, "bonds_to_the_rest_Å": {"Hf–O": [2.06, 2.12, 2.15, 2.19, 2.19, 2.34]}, "bonds_within_the_group_Å": {"Hf–O": [2.03], "O–H": [0.96]}, "in_the_way": "Going straight, a kicked Hf would pass 2.38 Å from H 117. They're 2.92 Å apart at rest, and their covalent radii sum to 2.06.", "Bader_charges_e": {"the_kicked_Hf": 2.63, "the_whole_group": 1.96, "mean_of_the_atoms_that_hold_it": {"O": -1.33}}, "the_slab's_gap_on_these_k_points_eV": 4.91}, "frozen_removal_energy": {"about": "The energy to take the kicked atoms far away with every atom frozen, theirs and the slab's, as single points on the r²SCAN structure. The slab and the free atoms are each neutral, and each the lowest that a few starting spins led to. The other methods start from r²SCAN's electronic states, and only rVV10 has long-range dispersion. Nothing relaxes, so it's more than a desorption energy.", "eV": {"r²SCAN": 19.88, "r²SCAN+rVV10": 20.31, "PBEsol": 19.64, "RPBE": 17.29, "HSE06": 19.87}, "the_methods": "agree that it costs energy", "spread_eV": 3.02, "spread_%_of_r²SCAN's": 15.2, "moments_in_r²SCAN_μB": {"free Hf(OH)": 1, "the slab that is left": 3.0}}, "trials_in_r²SCAN": [{"kick_eV": 22.7, "outcome": "the Hf turned back", "after_fs": 604, "steps_calculated": 423, "highest_rise_of_the_group's_centre_Å": 6.02, "gained_by_changes_of_spin_state_eV": 0.02, "drift_of_the_total_energy_%_of_the_kick": 6.3}, {"kick_eV": 23.95, "outcome": "HfO₂(OH) comes clear, but would fall back", "after_fs": 336, "steps_calculated": 244, "highest_rise_of_the_group's_centre_Å": 6.46, "binding_that_remains_eV": 1.48, "spare_eV": -0.69, "gained_by_changes_of_spin_state_eV": 0.01, "drift_of_the_total_energy_%_of_the_kick": 3.3}, {"kick_eV": 25.27, "outcome": "HfO₂(OH) leaves", "after_fs": 294, "steps_calculated": 212, "highest_rise_of_the_group's_centre_Å": 6.66, "kinetic_energy_along_the_normal_eV": 2.09, "binding_that_remains_eV": 1.49, "spare_eV": 0.36, "drift_of_the_total_energy_%_of_the_kick": 2.7}, {"kick_eV": 26.66, "outcome": "HfO₂(OH) leaves", "after_fs": 219, "steps_calculated": 158, "highest_rise_of_the_group's_centre_Å": 5.9, "kinetic_energy_along_the_normal_eV": 3.32, "binding_that_remains_eV": 1.58, "spare_eV": 1.5, "drift_of_the_total_energy_%_of_the_kick": 2.2}, {"kick_eV": 28.13, "outcome": "HfO₂(OH) leaves", "after_fs": 210, "steps_calculated": 160, "highest_rise_of_the_group's_centre_Å": 6.07, "kinetic_energy_along_the_normal_eV": 4.37, "binding_that_remains_eV": 1.23, "spare_eV": 2.89, "gained_by_changes_of_spin_state_eV": 0.04, "drift_of_the_total_energy_%_of_the_kick": 2.0}], "the_slowest_flight_that_left": {"about": "In r²SCAN, after the kick of 25.27 eV. The rise, the kinetic energy and the pull are along the normal, for the centre of mass of the kicked atoms with any ligands that hung on them, less any that have broken away. Their moment is that within the PAW spheres, which hold only part of it.", "columns": ["fs", "rise_Å", "kinetic_energy_eV", "the_cell's_potential_energy_eV", "pull_back_eV_per_Å", "moment_μB"], "rows": [[10.3, 0.51, 23.91, 1.25, 4.6, 0.0], [20.8, 1.0, 21.09, 3.15, 6.56, 0.0], [32.8, 1.53, 17.47, 5.23, 7.02, 0.0], [45.16, 2.02, 14.2, 6.69, 6.26, 0.0], [59.94, 2.54, 11.15, 9.53, 5.76, 0.0], [76.44, 3.04, 7.79, 13.09, 7.58, 0.0], [95.94, 3.51, 4.48, 15.45, 4.96, 0.0], [121.44, 4.01, 3.47, 14.19, 0.78, 0.0], [150.12, 4.52, 3.0, 17.27, 1.04, 0.0], [180.58, 5.01, 2.38, 17.5, -0.88, 0.0], [214.56, 5.52, 2.02, 17.28, 0.24, 0.0], [247.74, 6.02, 2.19, 18.04, 2.42, 0.0], [282.24, 6.5, 1.99, 17.54, 2.22, 0.0]], "hardest_pull_eV_per_Å": 7.7, "at_a_rise_of_Å": 3.12, "as_HfO₂(OH)_comes_clear": {"angle_from_the_normal_deg": 30, "kinetic_energy_of_its_sideways_motion_eV": 0.71, "kinetic_energy_of_its_rotation_and_vibration_eV": 0.47, "kinetic_energy_of_the_slab_eV": 5.22, "largest_move_of_an_atom_of_the_slab_Å": 0.72}}, "tests_of_the_method": {"The frozen removal energy in r²SCAN on a shifted 2×2 mesh": {"eV": 19.9, "difference_eV": 0.02, "difference_%": 0.1}}, "structure": {"about": "In Å, with atoms counted from 0.", "cell": [[11.87, 0.0, 0.0], [-4.945, 11.033, 0.0], [0.0, 0.0, 25.3]], "symbols": ["H", "H", "H", "O", "O", "O", "H", "H", "H", "O", "O", "O", "O", "O", "O", "O", "O", "O", "Hf", "Hf", "Hf", "O", "O", "O", "Hf", "Hf", "Hf", "Hf", "Hf", "Hf", "O", "O", "O", "Hf", "Hf", "Hf", "O", "O", "O", "O", "O", "O", "O", "O", "O", "O", "O", "O", "O", "O", "O", "O", "O", "O", "Hf", "Hf", "Hf", "Hf", "Hf", "Hf", "O", "O", "O", "Hf", "Hf", "Hf", "O", "O", "O", "Hf", "Hf", "Hf", "O", "O", "O", "O", "O", "O", "O", "O", "O", "O", "O", "O", "O", "O", "O", "O", "O", "O", "Hf", "Hf", "Hf", "O", "O", "O", "Hf", "Hf", "Hf", "Hf", "Hf", "Hf", "O", "O", "O", "Hf", "Hf", "Hf", "O", "O", "O", "O", "O", "O", "O", "O", "O", "H", "H", "H", "O", "O", "O", "H", "H", "H"], "positions": [[0.148, 4.439, 2.0], [6.411, 8.122, 2.001], [5.751, 0.775, 2.004], [0.933, 4.409, 2.553], [7.196, 8.091, 2.554], [6.536, 0.742, 2.556], [1.708, 5.995, 2.787], [-3.897, 9.674, 2.787], [7.313, 2.317, 2.789], [2.221, 6.74, 3.193], [-3.384, 10.418, 3.194], [7.827, 3.063, 3.194], [-0.62, 7.793, 3.717], [10.59, 0.437, 3.717], [4.985, 4.115, 3.717], [4.84, 7.878, 3.891], [4.18, 0.523, 3.891], [-1.425, 4.201, 3.891], [9.5, 2.307, 4.263], [-1.71, 9.662, 4.263], [3.895, 5.984, 4.263], [2.403, 9.348, 4.307], [8.008, 5.67, 4.308], [1.743, 1.992, 4.309], [-1.849, 6.241, 4.467], [4.416, 9.918, 4.467], [3.756, 2.563, 4.468], [0.655, 3.841, 4.484], [6.92, 7.519, 4.484], [6.26, 0.164, 4.485], [-2.957, 8.05, 4.527], [8.253, 0.694, 4.528], [2.648, 4.372, 4.528], [1.168, 7.764, 4.787], [0.508, 0.409, 4.787], [6.774, 4.087, 4.787], [0.213, 5.793, 5.187], [6.478, 9.47, 5.187], [5.817, 2.116, 5.188], [-0.556, 2.245, 5.378], [5.71, 5.923, 5.378], [0.104, 9.6, 5.378], [2.897, 6.879, 5.728], [-2.708, 10.556, 5.728], [8.502, 3.201, 5.728], [-1.902, 6.449, 6.431], [4.363, 10.126, 6.431], [3.703, 2.771, 6.431], [6.61, 0.144, 6.788], [7.271, 7.499, 6.788], [1.005, 3.822, 6.788], [0.866, 7.658, 6.933], [6.471, 3.98, 6.933], [0.206, 0.303, 6.933], [-0.117, 5.653, 7.292], [5.488, 1.976, 7.293], [6.148, 9.331, 7.292], [5.995, 5.953, 7.54], [-0.27, 2.276, 7.54], [0.39, 9.631, 7.54], [4.226, 0.411, 7.615], [4.886, 7.766, 7.615], [-1.379, 4.088, 7.615], [-2.697, 10.847, 7.75], [2.908, 7.17, 7.75], [8.513, 3.492, 7.75], [9.625, 1.682, 7.684], [-1.585, 9.038, 7.684], [4.02, 5.36, 7.684], [-2.848, 7.474, 7.979], [8.362, 0.119, 7.979], [2.757, 3.797, 7.98], [8.036, 5.467, 8.35], [2.431, 9.145, 8.35], [1.771, 1.79, 8.35], [1.629, 5.631, 8.489], [7.234, 1.953, 8.489], [-3.976, 9.308, 8.489], [-1.06, 6.676, 8.839], [5.205, 10.353, 8.839], [4.545, 2.998, 8.839], [5.988, 6.211, 9.566], [0.383, 9.889, 9.566], [-0.277, 2.533, 9.566], [-2.412, 10.873, 9.919], [8.798, 3.518, 9.919], [3.193, 7.196, 9.919], [-3.18, 7.343, 10.07], [3.085, 11.021, 10.07], [2.424, 3.666, 10.07], [2.128, 9.034, 10.5], [7.733, 5.357, 10.5], [1.468, 1.679, 10.5], [-0.012, 5.072, 10.746], [6.254, 8.749, 10.746], [5.593, 1.394, 10.746], [-3.624, 9.278, 10.804], [7.586, 1.923, 10.804], [1.981, 5.6, 10.804], [-1.111, 6.888, 10.797], [5.155, 10.566, 10.797], [4.494, 3.21, 10.797], [0.901, 7.448, 10.986], [6.506, 3.77, 10.986], [0.241, 0.093, 10.986], [-1.259, 3.464, 11.015], [-0.599, 10.819, 11.015], [5.006, 7.141, 11.015], [-1.545, 8.923, 11.39], [4.059, 5.245, 11.39], [9.665, 1.567, 11.39], [-2.346, 5.343, 11.547], [3.92, 9.021, 11.547], [3.259, 1.666, 11.546], [6.683, 6.396, 12.073], [1.078, 10.073, 12.073], [0.417, 2.718, 12.073], [7.193, 7.143, 12.49], [1.588, 10.82, 12.49], [0.928, 3.465, 12.49], [7.971, 8.698, 12.728], [7.311, 1.342, 12.728], [1.705, 5.02, 12.728], [-3.12, 8.659, 13.294], [8.09, 1.303, 13.294], [2.485, 4.981, 13.294]], "held_atoms": [0, 1, 2, 3, 4, 5, 6, 7, 8, 9, 10, 11, 12, 13, 14, 15, 16, 17, 18, 19, 20, 21, 22, 23, 24, 25, 26, 27, 28, 29, 30, 31, 32, 33, 34, 35, 36, 37, 38, 39, 40, 41, 42, 43, 44], "kicked_atoms": [96, 120, 123], "direction_of_the_kick": [0, 0, 1], "moves_of_over_0.2_Å_by_the_end_of_the_trial_at_25.27_eV": {"O 60": [0.13, 0.0, 0.16], "O 78": [0.23, 0.04, -0.05], "O 80": [0.14, 0.21, 0.08], "O 81": [0.19, 0.14, 0.13], "O 83": [-0.07, -0.24, 0.16], "O 84": [0.16, 0.16, -0.06], "O 85": [0.2, 0.08, -0.01], "O 86": [-0.12, -0.07, 0.23], "O 87": [0.28, -0.22, 0.15], "O 88": [-0.12, -0.07, 0.21], "Hf 91": [0.19, -0.02, 0.12], "Hf 92": [-0.11, -0.16, 0.21], "O 93": [0.06, -0.28, -0.11], "O 94": [-0.39, 1.28, 4.94], "O 95": [0.08, 0.16, -0.16], "Hf 96": [-1.69, 0.75, 6.67], "Hf 99": [0.13, -0.41, -0.1], "O 102": [-0.21, 0.07, 0.0], "Hf 106": [0.13, 0.3, -0.04], "Hf 107": [-0.07, -0.2, 0.19], "O 108": [-2.03, 0.6, 5.98], "O 109": [-0.07, -0.19, 0.09], "O 110": [-0.19, 0.19, 0.32], "O 111": [0.14, -0.17, 0.14], "O 112": [0.68, -0.12, -0.07], "O 113": [0.12, 0.18, 0.09], "O 114": [-0.16, -0.22, 0.21], "O 116": [-0.1, -0.1, 0.33], "H 117": [-0.25, -0.45, 0.5], "H 119": [-0.13, -0.06, 0.26], "O 120": [-2.26, 1.7, 6.59], "O 122": [-0.31, 0.2, 0.05], "H 123": [-3.75, 2.27, 6.41], "H 125": [-0.43, 0.2, 0.19]}}, "notes_on_the_results": {"doubts": ["At 25.27 eV, HfO₂(OH) came clear with no moment, though it has an odd number of electrons when neutral. So it's probably an ion there, and the binding that remains, 1.49 eV (6% of the kick), includes the cost of making it neutral. As an ion, it may leave after a weaker kick."]}, "run_times": ["r²SCAN relaxation in VASP (126 atoms): 654 s on 32 vCPUs (AMD EPYC).", "single point in VASP (r²SCAN), 8 runs (121 to 126 atoms): 118 to 1,354 s each on 32 vCPUs (AMD EPYC, Intel Xeon).", "single points of a free atom or molecule in VASP, in several spin states (r²SCAN), 5 runs (3 to 5 atoms): 136 to 341 s each on 16 vCPUs (AMD EPYC, Intel Xeon).", "a leg of a r²SCAN trajectory in VASP, 28 runs (126 atoms): 559 to 5,095 s each on 32 vCPUs (AMD EPYC, Intel Xeon).", "single points in VASP (r²SCAN, r²SCAN+rVV10, PBEsol, RPBE), 2 runs (123 to 126 atoms): 376 to 977 s each on 32 vCPUs (AMD EPYC, Intel Xeon).", "single points of a free atom or molecule in VASP, in several spin states (r²SCAN, r²SCAN+rVV10, PBEsol, RPBE) (3 atoms): 206 s on 16 vCPUs (AMD EPYC).", "r²SCAN single point in VASP, with Bader's charges by critic2 (126 atoms): 134 s on 32 vCPUs (Intel Xeon).", "single points in VASP (r²SCAN, HSE06), 2 runs (123 to 126 atoms): 1,081 to 2,828 s each on 32 vCPUs (AMD EPYC, Intel Xeon).", "single points of a free atom or molecule in VASP, in several spin states (r²SCAN, HSE06) (3 atoms): 210 s on 16 vCPUs (AMD EPYC)."]}